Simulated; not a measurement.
{"formula": "MnCoIr2", "space_group": "I-4m2", "property": "Mössbauer parameters", "of": {"nucleus": "193Ir"}, "method": {"name": "r²SCAN", "program": "dft", "known_error": "These runs use the DFT code's usual PAW data, as the ground state did."}, "notes": ["The hyperfine field rests on the calculated magnetic order, leaves out its orbital and dipolar parts, which can be as large, and isn't given as a value. It has hardly been tested at this nucleus, and may be several times off.", "Spin–orbit coupling is left out, which can move the gradients at and beside Ir. In our tests it moved some heavy elements' by next to nothing, and Bi's in Bi₂Se₃ by over half.", "The gradients are those of the magnetic state, whose order, uneven filling of the orbitals or slight distortion can give a site a gradient or an asymmetry that the structure's symmetry forbids.", "The remaining notes are on the crystal's structure and ground state.", "r²SCAN puts the magnetic metals Cr, Fe and Co too low in energy beside many of their compounds, so one that has been made can seem unstable, most of all where that element is among its competing phases.", "A non-collinear magnetic order, of which none was calculated, may be lower.", "r²SCAN can give a metal moments that are too large, or that the real one lacks, and can choose the wrong order."], "caution": "The crystal's structure or ground state is in some doubt; see the notes after the results.", "structure": {"cell": {"a": 3.701, "c": 7.702}, "sites": [["Mn", "2a", 0, 0, 0], ["Co", "2c", 0, 0.5, 0.25], ["Ir", "2b", 0, 0, 0.5], ["Ir", "2d", 0, 0.5, 0.75]], "relaxed_in": "r²SCAN", "starting_structure": "a calculated one from the Alexandria database"}, "values": {"sites": {"Ir1": {"isomer_shift_mm_per_s": 0.69, "quadrupole_splitting_mm_per_s": 1.23, "Vzz_1e21_V_per_m2": 7.69, "asymmetry": 0.46, "Vzz_axis": "at right angles to c", "contact_hyperfine_field_T": null}, "Ir2": {"isomer_shift_mm_per_s": 0.66, "quadrupole_splitting_mm_per_s": 0.87, "Vzz_1e21_V_per_m2": 5.59, "asymmetry": 0.29, "Vzz_axis": "at right angles to c", "contact_hyperfine_field_T": null}}, "mean_isomer_shift_mm_per_s": 0.67}, "ground_state": {"method": "r²SCAN", "program": "dft", "energy_above_hull_meV_per_atom": 119, "magnetic_order": "antiferromagnetic"}, "notes_on_the_results": {"notes": ["The parameters are for atoms at rest. Velocities are for the γ ray of 73 keV. The splitting has the sign of eQVzz, for the ground level's tabulated quadrupole moment Q of +751 mb (Stone, IAEA, INDC(NDS)-0833, 2021). A site's number counts its element's sites in the structure's order.", "At Ir1 the calculation gives a contact hyperfine field of size 58.8 T.", "At Ir2 the calculation gives a contact hyperfine field of size 0.6 T.", "By Löwdin's projections in the DFT code, Ir1's d orbitals hold 8.03 electrons, and dxy + dx²−y² − (dxz + dyz)/2 − dz² is −0.04, with z along the axis of Vzz; Ir2's d orbitals hold 8.02 electrons, and dxy + dx²−y² − (dxz + dyz)/2 − dz² is −0.05, with z along the axis of Vzz. These counts move charge from anions to cations, so they compare only between sites with like neighbours, and to about 0.03 electron. A positive imbalance makes Vzz more positive, but uneven p orbitals, which aren't counted, often outweigh it.", "The isomer shift is against Ir metal, from the density at the nucleus by a straight line that is fitted to the measured shifts of 7 sites. So few sites make the known error itself unsure, and five of them are complex ions, which we calculated in salts of our own choice.", "The remaining notes are on the crystal's structure and ground state.", "In its magnetic order, a distortion strains the crystal by up to 2.2% and shifts atoms by up to 0.03 Å, which is averaged out in the structure that is given."]}, "run_times": {"this_property": ["r²SCAN single point with electric field gradients (8 atoms, 3,762 k-points, spin-polarised): 61 s on 16 vCPUs (Intel Xeon).", "r²SCAN single point with electric field gradients on a coarser k-mesh as a check (8 atoms, 1,716 k-points, spin-polarised): 60 s on 16 vCPUs (Intel Xeon).", "r²SCAN single point (8 atoms, 880 k-points, spin-polarised): 63 s on 16 vCPUs (AMD EPYC).", "Together these used 49 vCPU-minutes."]}}